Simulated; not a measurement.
{"formula": "Ba3CoC4", "space_group": "C2/m", "property": "orbital make-up of the electronic states", "method": {"name": "r²SCAN, with Löwdin's projections of the states", "program": "our DFT code", "known_error": "In our tests on 61 crystals, our DFT code and VASP agreed within 0.05 eV on a centre and 1 point on a share nine times in ten, but another choice of orbitals often changes a share by 10 to 60% of itself, and typically moves a centre by 0.1 eV, or by 0.3 for an early metal's d and 0.7 for a metal's p."}, "notes": ["Our DFT code projects the states on free atoms' orbitals, made orthogonal by Löwdin's method, and our own script averages over energy, so counts and shares are approximate.", "A shell's centre is the mean energy of the middle 80% of its filled states, over all its element's atoms, and its marks are the means around their 10% and 90% points. Its count includes its share of the bonds, so a formally empty shell has one too.", "Energies are from the Fermi level, and states are counted down to −12 eV, or −17 for Ba 5p and C 2p. A shell may have gaps between its marks, so its centre is a mean and needn't be a level. Weight in a distant band can pull a mark far out, and the centre too.", "Densities of states are of both spins, and are converged to about 5%, except beside narrow peaks and in dips. Those at the Fermi level are averaged over about 0.1 eV, so beside a steep edge they take in its tail.", "The rest of the states lies in shells that aren't named, such as most elements' outer s, or in no orbital, as between the atoms. Most metals' empty p shells aren't projected on, so their neighbours' counts and shares take in part of that weight.", "The empty d shell of Ba is projected on for the shares, and not for the counts.", "The d shell of Ba is wide enough to take in part of the neighbours' states, so its weight at the Fermi level can be too high.", "These states are calculated without spin–orbit coupling, which would split Ba 5p.", "The remaining notes are on the crystal's structure and ground state.", "r²SCAN puts the magnetic metals Cr, Fe and Co too low in energy beside many of their compounds, so one that has been made can seem unstable, most of all where that element is among its competing phases.", "r²SCAN can give a metal moments that are too large, or that the real one lacks, and can choose the wrong order."], "structure": {"cell": {"a": 16.881, "b": 4.058, "c": 5.015, "beta": 99.79}, "sites": [["Ba", "2a", 0, 0, 0], ["Ba", "4i", 0.1709, 0, 0.7129], ["Co", "2d", 0, 0.5, 0.5], ["C", "4i", 0.347, 0, 0.7716], ["C", "4i", 0.4092, 0, 0.6517]], "relaxed_in": "r²SCAN", "starting_structure": "a calculated one from the Alexandria database"}, "values": {"filled_shells": {"Ba 5p": {"electrons_per_atom": 6.0, "centre_eV": -14.06, "lower_mark_eV": -15.0, "upper_mark_eV": -13.3}, "Co 3d": {"electrons_per_atom": 7.9, "centre_eV": -1.76, "lower_mark_eV": -3.9, "upper_mark_eV": -1.0}, "C 2p": {"electrons_per_atom": 3.5, "centre_eV": -4.54, "lower_mark_eV": -10.7, "upper_mark_eV": -2.1}}, "states_at_the_fermi_level_per_eV_per_atom": 0.34, "mean_states_per_eV_per_atom_in_ranges_from_the_fermi_level": {"−1.5 to 0 eV": 0.46, "−0.3 to 0 eV": 0.25, "0 to 0.3 eV": 0.36, "0 to 1.5 eV": 0.44}, "shares_at_the_fermi_level_percent": {"Ba 5d": 54, "C 2p": 27, "Co 3d": 6, "the rest": 12}, "states_at_the_fermi_level_per_eV_per_atom_of_its_element": {"Ba 5d": 0.5, "Co 3d": 0.18, "C 2p": 0.19}}, "ground_state": {"method": "r²SCAN", "program": "our DFT code", "energy_above_hull_meV_per_atom": 42, "magnetic_order": "antiferromagnetic"}, "notes_on_the_results": {"notes": ["Within 1.5 eV of the Fermi level the density of states, per eV and atom and averaged over about 0.1 eV, is highest (1.16) at −1.20 eV. It stays above half of that from −2.12 to −1.02 eV, which reaches beyond those 1.5 eV. Within 1.5 eV of the Fermi level it is lowest (0.15) at −0.85 eV."]}, "run_times": {"this_property": ["Our DFT code, r²SCAN single point with density of states, 2 runs (16 atoms, 324 k-points, 2,023-point k-mesh for the density of states, spin-polarised): 13 to 14 min each on 16 vCPUs (Intel Xeon).", "Of these, the runs added for the analysis of the shells (methods run: r²SCAN) used 3.6 vCPU-hours.", "Of these, the runs added for the analysis of the Fermi level (methods run: r²SCAN) used 3.5 vCPU-hours.", "A calculation may also rest on runs that weren't added for it."]}}